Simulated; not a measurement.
{"formula": "BaMg2Ti2O7", "space_group": "Imm2", "property": "Seebeck coefficient against doping and temperature", "of": {"carriers": "electrons"}, "method": {"name": "Boltzmann equation at a constant relaxation time, on r²SCAN's bands with spin–orbit coupling", "program": "The DFT code and BoltzTraP2 26.3.1", "known_error": "In our only tests with gaps over 1 eV in r²SCAN, on three oxides and TiCoSb, whose gaps reach 2.2 eV, it fell short of all 14 measured coefficients, typically by a third. Our checks add no k-points between the lines that a note describes, so a value can occasionally be off by several times what they show, above all where many bands cross near an edge, as in a supercell."}, "notes": ["Each mass is that of one parabolic band with as many electrons and the same conductivity or Seebeck coefficient.", "While one sign of carrier conducts, the coefficient depends on how the relaxation time changes with energy, and not on its length. The second set of values has scattering in proportion to the density of states, which in doped crystals missed measurements by more, nearly always falling short, and sometimes had the wrong sign.", "Doping only moves the Fermi level in the static crystal's bands, which is crude at 10²¹ per cm³. Phonon drag and polarons are left out, and whether the crystal can be so doped or so heated isn't calculated.", "The remaining notes are on the crystal's structure and ground state.", "The gap in r²SCAN is typically 20 to 30% too narrow, by our tests."], "caution": "Some of these results are doubtful; see the notes after them.", "structure": {"cell": {"a": 3.991, "b": 16.661, "c": 4.143}, "sites": [["Ba", "2a", 0, 0, 0], ["Mg", "4d", 0, 0.25, 0.4732], ["Ti", "4d", 0, 0.3839, 0.0185], ["O", "2b", 0, 0.5, 0.9703], ["O", "4d", 0, 0.1206, 0.473], ["O", "4d", 0, 0.2671, 0.9686], ["O", "4d", 0, 0.3793, 0.4537]], "relaxed_in": "r²SCAN", "starting_structure": "a calculated one from the Alexandria database"}, "values": {"net_doping_per_cm3": [1e+18, 1e+19, 1e+20, 1e+21], "seebeck_coefficient_microvolt_per_K": {"300 K": [-686, -488, -292, -113], "600 K": [-752, -553, -355, -157], "900 K": [-783, -585, -386, -187]}, "seebeck_coefficient_with_scattering_by_density_of_states_microvolt_per_K": {"300 K": [-646, -448, -257, -116], "600 K": [-752, -554, -358, -174], "900 K": [-786, -588, -390, -191]}, "seebeck_coefficient_by_axis_microvolt_per_K": {"a": {"300 K": [-693, -495, -299, -117], "600 K": [-756, -558, -359, -159], "900 K": [-782, -583, -384, -183]}, "b": {"300 K": [-627, -429, -233, -58], "600 K": [-699, -501, -303, -117], "900 K": [-749, -551, -353, -167]}, "c": {"300 K": [-632, -434, -236, -39], "600 K": [-698, -500, -302, -122], "900 K": [-834, -636, -442, -297]}}, "conductivity_over_relaxation_time_1e18_per_ohm_m_s": {"300 K": [0.012, 0.12, 1.1, 11], "600 K": [0.011, 0.11, 1.1, 11], "900 K": [0.011, 0.11, 1.1, 10]}, "conductivity_over_relaxation_time_by_axis_1e18_per_ohm_m_s": {"a": {"300 K": [0.031, 0.31, 3.1, 31], "600 K": [0.031, 0.31, 3.1, 31], "900 K": [0.03, 0.3, 3.0, 29]}, "b": {"300 K": [0.0015, 0.015, 0.14, 0.79], "600 K": [0.00088, 0.0087, 0.084, 0.63], "900 K": [0.00068, 0.0068, 0.067, 0.57]}, "c": {"300 K": [0.0025, 0.025, 0.24, 1.3], "600 K": [0.0015, 0.015, 0.14, 0.99], "900 K": [0.0013, 0.013, 0.13, 1.2]}}, "fermi_level_above_the_conduction_band_bottom_eV": {"300 K": [-0.14, -0.08, -0.02, 0.07], "600 K": [-0.33, -0.21, -0.09, 0.06], "900 K": [-0.54, -0.36, -0.18, 0.03]}, "conductivity_mass_in_electron_masses": {"300 K": [2.4, 2.4, 2.5, 2.5], "600 K": [2.6, 2.6, 2.6, 2.6], "900 K": [2.7, 2.7, 2.7, 2.7]}, "seebeck_mass_in_electron_masses": {"300 K": [4.4, 4.4, 4.4, 4.2], "600 K": [3.7, 3.7, 3.7, 3.3], "900 K": [3.1, 3.1, 3.1, 2.9]}, "highest_power_factor_over_relaxation_time_1e10_W_per_m_K2_s": {"300 K": 15, "600 K": 27, "900 K": 36}, "doping_at_that_power_factor_per_cm3": {"300 K": 6e+20, "600 K": 8e+20, "900 K": 1e+21}, "seebeck_coefficient_at_that_power_factor_microvolt_per_K": {"300 K": -152, "600 K": -177, "900 K": -187}, "gap_of_these_bands_eV": 2.69}, "ground_state": {"method": "r²SCAN", "program": "dft", "energy_above_hull_meV_per_atom": 28, "magnetic_order": "none"}, "notes_on_the_results": {"notes": ["The bands have a gap of 2.69 eV, against a gap of 2.69 eV without spin–orbit coupling.", "Within 0.3 eV of their bottom, the conduction bands have minima at the zone-boundary point k = (0, 1, 0) (one valley). Here k is in the reciprocal axes of the conventional cell. Valleys with a barrier of under 15 meV between them count as one. Where two bands cross, the interpolation can make the crossing look like a valley.", "The sums count the calculated bands' states within 1.2 eV of the band edges, with BoltzTraP2's limit on the Fermi function's argument (fd._FD_XMAX) set to 60. For the second set, our script finds the mean squared velocity at each energy in bins of 0.005 meV, on up to eight randomly shifted k-meshes.", "BoltzTraP2 interpolated the bands from 468 k-points that symmetry leaves distinct, and misses further points near the edges by about 1 meV. The crystal's lattice planes lie up to 8.3 Å apart, so each k-point near a band edge was put on a line of 16 across the zone, at right angles to those planes. As a check, the sums were repeated with lines of half as many, and with a Fourier series that is smoother from one line to the next, each time with other random shifts. That changes the given tables of Seebeck coefficients and conductivities by 1% or less, with a coefficient's size taken as at least 86 μV/K and at most 500.", "The values without an axis are for grains of all orientations side by side. It can conduct under 5% as well along b and along c as it does at best, so the coefficient there is of little use.", "The highest power factor is sought among the dopings of 10¹⁷ to 10²¹ per cm³ that give the coefficient the carriers' own sign, and leave the Fermi level within 0.5 eV of the gap. At 900 K it is still rising at one of those limits."]}, "run_times": {"this_property": ["r²SCAN+SOC single point with band energies, 2 runs (12 atoms, 64 k-points): 17 s (bands at 62 k-points) and 31 s (bands at 167 k-points) on 16 vCPUs (AMD EPYC).", "r²SCAN+SOC single point with band energies, 2 runs (12 atoms, 64 k-points): 2.1 min (bands at 143 k-points) and 3.0 min (bands at 142 k-points) on 4 vCPUs (Intel Xeon).", "BoltzTraP2, band interpolation and Boltzmann transport, 3 runs (12 atoms, 22 bands): from 22 s (244 irreducible k-points) to 31 s (468 irreducible k-points) on 4 vCPUs (AMD EPYC), summing to 77 s.", "BoltzTraP2, band interpolation and search for valleys (12 atoms, 22 bands, 189 irreducible k-points): 4 s on 4 vCPUs (AMD EPYC).", "Together these used 39 vCPU-minutes."]}}